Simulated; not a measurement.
{"formula": "V2GaSn2", "space_group": "Cmce", "property": "magnetic moments under pressure", "method": {"name": "r²SCAN, from cells of slightly less and more volume with the shape and atoms relaxed, at 0 K", "program": "dft", "known_error": "In our tests of r²SCAN on three strongly magnetic metals, the net moment's fall with pressure was within 12% of the measured one in two of them, but three times too small in YFe₂, and in 29 crystals whose d ln m/d ln V was 1 or more, another meta-GGA found no magnetic order in half, and typically differed by a factor of two in the rest."}, "notes": ["The values leave out spin–orbit coupling.", "The remaining notes are on the crystal's structure and ground state.", "r²SCAN puts grey tin, the reference for Sn, about 0.1 eV per atom too far below white tin, the metal (against the real difference in Mehl et al., arXiv:2010.07168). So a metal's formation energy can be about 0.1 eV too high for each Sn atom, as our fit to measured intermetallics also finds, with a wide scatter. That changes its energy above the hull only where elemental Sn is a competing phase."], "caution": "The crystal's structure or ground state is in some doubt; see the notes after the results.", "values": {"log_moment_slope_with_log_volume": 4.53, "hydrostatic_bulk_modulus_GPa": 99.6}, "structure": {"cell": {"a": 5.613, "b": 18.791, "c": 6.761}, "sites": [["V", "8e", 0.25, 0.1586, 0.25], ["V", "8f", 0, 0.0747, 0.5249], ["Ga", "8e", 0.25, 0.0158, 0.25], ["Sn", "8f", 0, 0.1102, 0.9224], ["Sn", "8f", 0, 0.2221, 0.5746]], "relaxed_in": "r²SCAN", "starting_structure": "a measured one from the Crystallography Open Database"}, "ground_state": {"method": "r²SCAN", "program": "dft", "energy_above_hull_meV_per_atom": 31, "magnetic_order": "antiferromagnetic"}, "notes_on_the_results": {"notes": ["With 2% less and more volume (steps of 0.02 in ln V), and the shape and atoms relaxed, in the same magnetic order, the pressure changes by +2.11 and −1.87 GPa, which is a bulk modulus of 99.6 GPa. Each 1% of volume changes a by 0.39%, b by 0.32% and c by 0.29%.", "The integral of the spin density's size, which is 0.56 μB per atom, changes by −8.77% when squeezed and by +9.35% when stretched, so d ln m/d ln V is 4.53.", "The remaining notes are on the crystal's structure and ground state.", "Only some starts reach its moments, and DFT often gives such a metal moments that the real one lacks, so this one's may not be real."]}, "run_times": {"this_property": ["r²SCAN relaxation in a fixed cell, 8 runs (20 atoms, 270 k-points, spin-polarised): from 96 s (2 steps) to 3.3 min (4 steps) on 16 vCPUs (AMD EPYC), summing to 19 min."]}}